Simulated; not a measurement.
{"formula": "CuGa2Cl8", "space_group": "P2_1/c", "property": "lattice thermal conductivity", "of": {"temperature_K": 600}, "method": {"name": "the phonons' Boltzmann equation with three-phonon, four-phonon and isotope scattering but none by spins, and wave-like tunnelling between branches, on forces from r²SCAN+rVV10", "program": "The DFT code, phono3py 4.13 and FourPhonon 1.3, with our own scripts for the force constants", "known_error": "In our tests near 300 K, some in PBEsol, crystals that were too anharmonic for this method or had imaginary modes came out at 0.3 to 4 times the measured value."}, "notes": ["The forces are those of the ferromagnetic state that was calculated, at 0 K. Heat that the spins carry is left out, and so is their scattering of phonons. That scattering would lower the lattice's part, above all where the spins are disordered. In our test at 300 K, MnF₂, MnO and MnTe, and NiO and Fe₂O₃ with a U, came out at 0.7 to 1.4 times their measured conductivities, but Cr₂O₃ at 3.4 times.", "An element's sites are numbered in the order in which the structure lists them.", "Wavevectors q are in the reciprocal axes of the conventional cell.", "The remaining notes are on the crystal's structure and ground state.", "Without a U, the gap in r²SCAN+rVV10 of a compound with moments on an open d shell can be several times too narrow.", "r²SCAN+rVV10 can choose the wrong magnetic order, or give one to a crystal that really has none."], "caution": "Some of these results are doubtful; see the notes after them.", "values": {"conductivity_W_per_m_K": null}, "structure": {"cell": {"a": 6.351, "b": 7.35, "c": 12.016, "beta": 93.21}, "sites": [["Cu", "2a", 0, 0, 0], ["Ga", "4e", 0.1895, 0.2374, 0.6919], ["Cl", "4e", 0.1328, 0.7309, 0.3942], ["Cl", "4e", 0.1716, 0.2259, 0.3687], ["Cl", "4e", 0.3046, 0.0042, 0.1142], ["Cl", "4e", 0.3543, 0.0064, 0.6372]], "relaxed_in": "r²SCAN+rVV10", "starting_structure": "a measured one from the Crystallography Open Database"}, "ground_state": {"method": "r²SCAN+rVV10", "program": "dft", "energy_above_hull_meV_per_atom": 0, "magnetic_order": "ferromagnetic", "kind_of_order_is_decided_in_this_method": false}, "notes_on_the_results": {"notes": ["The conductivity isn't settled, since at 600 K the calculated widths of its phonons are on average 21.6% of their frequencies, counting none as over 100%, and we trust this perturbation theory only up to 8%. Without four-phonon scattering, whose calculated rates are unsure once they are so high, the mean width would be 7.9%. The fitted force constants give no imaginary phonon.", "Much of the heat would pass by tunnelling between modes, which this method overestimates in a crystal of weakly bound layers, chains or molecules. The solution itself came to 0.33 W/(m K), as a mean over directions. That and the figures below may be far off, and count as no values. In our tests, crystals that were too anharmonic mostly came out at 0.4 to 0.9 times their measured conductivities, but CuI at 4 times. The force constants were fitted to the forces in 70 randomly displaced supercells, with Born charges found by perturbation theory with PBEsol+U, on the crystal as relaxed in that, with a U of 7 eV on Cu.", "By direction, the solution came to 0.23 W/(m K) along a, 0.34 along b and 0.40 along c, and its principal values are 0.23, 0.34 and 0.41. The lowest lies 9° from a. The lowest isn't settled, since much of it is tunnelling between modes, which this method overestimates across weakly bound layers or chains.", "The heat capacity is 1.59 MJ/(m³ K). In displacements as large as classical thermal motion's, the cubic forces are 29% of the harmonic ones. The strongest bonds set that figure, which says little of a loosely held atom. Over all the modes, most of which carry little heat, the phonons' widths are on average 21.6% of their frequencies, and would be 7.9% without four-phonon scattering. Four-phonon collisions make 36% of the scattering of those that carry the heat.", "Half of the heat is carried by phonons below 23 cm⁻¹, and nine tenths below 88, in a spectrum that reaches 443 and whose widest gap runs from 184 to 252. Half is carried by free paths of over 2.3 nm, in modes that hold 0.77% of the heat capacity. Half is carried by phonons that are faster than 1.4 km/s, and half by those that live longer than 1.4 ps. These medians follow whichever modes still carry the heat, so more scattering can raise them.", "By frequency, in steps of 20 cm⁻¹ from zero, the shares of the heat are 41, 40, 7, 1, 3, 1 and 2%, with 5% above 140. By branch, counted from the lowest at each wavevector, the first 6 carry 23, 27, 22, 5, 6 and 1%, and the other 60 together 15%.", "These are the 8 modes with the largest shares of the heat on this mesh of 315 wavevectors, each with its number of equivalent wavevectors, its frequency, speed and lifetime, and their joint share: branch 3 at q = (0, 1/7, 0), ×2, 17 cm⁻¹, 2.5 km/s, 3.9 ps, 2.9%; branch 3 at q = (1/9, 0, 0), ×2, 13 cm⁻¹, 2.2 km/s, 5.3 ps, 2.7%; branch 3 at q = (0, 0, 1/5), ×2, 17 cm⁻¹, 3.0 km/s, 2.8 ps, 2.5%; branch 2 at q = (0, 0, 1/5), ×2, 9 cm⁻¹, 1.7 km/s, 9.4 ps, 2.5%; branch 2 at q = (1/9, 0, 0), ×2, 8 cm⁻¹, 1.5 km/s, 9.8 ps, 2.4%; branch 2 at q = (0, 1/7, 0), ×2, 11 cm⁻¹, 1.7 km/s, 6.5 ps, 2.1%; branch 2 at q = (1/9, 1/7, 0), ×4, 14 cm⁻¹, 1.6 km/s, 4.4 ps, 2.1%; branch 1 at q = (0, 0, 1/5), ×2, 8 cm⁻¹, 1.4 km/s, 10 ps, 1.9%. The modes nearest Γ also stand for the longer waves that the mesh misses, so their shares, and those of the lowest frequencies, depend on the mesh. The four-phonon rates are sampled at random, so the lifetime and share of a mode that is scattered mostly that way can be far off.", "It would be 18% higher without four-phonon scattering, the same with one isotope of each element, and the same by relaxation times. Tunnelling between modes gives 75% of it, or 0.24 W/(m K), which is left out of the shares of the heat above. Our own correction for the longest sound waves, which phono3py's mesh samples poorly, gives 4% of the conductivity. In grains of 100 nm, whose walls scatter every phonon, it is 0.32 W/(m K), or 97% as much. That includes 0.24 W/(m K) of tunnelling, which was calculated again with the walls' scattering added to the modes' widths. Of the heat in those grains, tunnelling aside, half is carried below 24 cm⁻¹ and nine tenths below 91, and the lowest three branches carry 71%. Tunnelling isn't calculated again for the mean values without four-phonon scattering and with one isotope of each element, but is held at 0.24 W/(m K).", "By the fitted force constants, the lowest optical mode at Γ is 35 cm⁻¹, with 63% of its kinetic energy on Cl (21% on Cl4 and 17% on Cl3), 23% on Ga and 14% on Cu; and the lowest mode of the waves that double the cell, at q = (0, 0, 1/2), is 18 cm⁻¹, with 59% of its kinetic energy on Cl (17% on Cl2 and 16% on Cl3), 27% on Ga and 14% on Cu. Under 40 cm⁻¹ the fit can be off by tens of cm⁻¹, and can hide a weak instability. A mode can be low because its atoms are heavy, so these shares needn't show which atom is held most loosely.", "At 600 K its phonons are strongly damped. Heat then also shifts their frequencies, which is left out, and can change the value by a third or more.", "A separate calculation of its harmonic spectrum, by frozen waves, found no imaginary mode at its own wavevectors.", "The remaining notes are on the crystal's structure and ground state.", "Its volume ends 5% smaller than in the measured structure from which it began. The calculation leaves out thermal and zero-point expansion.", "The magnetic order is undecided, since the lowest states are too close to rank with confidence."]}, "run_times": {"this_property": ["Drawing of randomly displaced supercells: 2 s on 4 vCPUs (Intel Xeon).", "r²SCAN+rVV10 single point, 74 runs (spin-polarised): from 35 s (66 atoms, 6 k-points) to 3.0 min (110 atoms, 2×2×2 k-mesh) on 16 vCPUs, summing to 97 min.", "PBEsol+U single point, 4 runs (22 atoms, spin-polarised): from 22 s (12 k-points, light settings) to 42 s (16 k-points) on 4 vCPUs (Intel Xeon), summing to 2.2 min.", "PBEsol+U search for the lowest filling of the orbitals, 2 runs (22 atoms, 4 k-points, spin-polarised, light settings): 18 to 19 s each on 4 vCPUs (Intel Xeon).", "PBEsol+U relaxation, 3 runs (22 atoms, spin-polarised): from 15 s (18 k-points, 2 steps) to 55 s (16 k-points, 10 steps) on 16 vCPUs (Intel Xeon), summing to 1.9 min.", "PBEsol+U single point with band energies, 2 runs (22 atoms, 75 k-points, spin-polarised): 47 s (bands at 17 k-points) and 68 s (bands at 69 k-points) on 16 vCPUs (Intel Xeon).", "PBEsol+U DFPT permittivity and Born charges with their ground state (22 atoms, 36 k-points, further k-points of its own for the field's response, spin-polarised): 2.6 min on 16 vCPUs (Intel Xeon).", "phono3py and FourPhonon, phonon Boltzmann transport with three-phonon scattering and randomly sampled four-phonon processes, after a fit of force constants to given forces (22 atoms, 315 three-phonon q-points): 6.5 min on 16 vCPUs (Intel Xeon).", "Together these used 29 vCPU-hours."]}}